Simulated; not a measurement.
{"formula": "NbSbO4", "space_group": "Pna2_1", "property": "lattice thermal conductivity", "of": {"temperature_K": 300}, "method": {"name": "the phonons' Boltzmann equation with three-phonon, four-phonon and isotope scattering, and wave-like tunnelling between branches, on forces from r²SCAN", "program": "The DFT code, phono3py 4.13 and FourPhonon 1.3, with our own scripts for the force constants", "known_error": "In our test of r²SCAN near 300 K on 44 crystals that are bonded in three dimensions, it lay typically 13% above single crystals' measured values and 50% above polycrystals', and one in ten was off by a factor of 2."}, "notes": ["The conductivity is a mean over directions, for the perfect lattice as it is at 0 K, whether or not that survives to this temperature.", "The force constants were fitted to the forces in 70 randomly displaced supercells, with Born charges found by perturbation theory with r²SCAN.", "The strongest bonds set the cubic forces' share, which says little of a loosely held atom.", "The carriers' medians are weighted by the heat that each mode carries, and that of the free path needn't be the product of the other two. These medians follow whichever modes still carry the heat, so more scattering can raise them.", "Branches are counted from the lowest at each wavevector.", "The phonons' mesh has 243 wavevectors, and a listed mode's share of the heat is that of all its equivalent wavevectors together. The modes nearest Γ also stand for the longer waves that the mesh misses, so their shares, and those of the lowest frequencies, depend on the mesh.", "Tunnelling between branches is in the conductivity, and is left out of the shares of the heat and of the medians.", "The grains' walls are taken to scatter every phonon. The values by axis within one grain have the bulk crystal's tunnelling.", "Wavevectors q are in the reciprocal axes of the conventional cell.", "The values leave out spin–orbit coupling.", "The remaining notes are on the crystal's structure and ground state.", "The gap in r²SCAN is typically 20 to 30% too narrow, by our tests."], "structure": {"cell": {"a": 5.567, "b": 4.93, "c": 11.915}, "sites": [["Nb", "4a", 0.1066, 0.014, 0], ["Sb", "4a", 0.0405, 0.4521, 0.253], ["O", "4a", 0.0768, 0.7025, 0.4361], ["O", "4a", 0.138, 0.2188, 0.5373], ["O", "4a", 0.1474, 0.8343, 0.8359], ["O", "4a", 0.1729, 0.1667, 0.1462]], "relaxed_in": "r²SCAN", "starting_structure": "a measured one from the Crystallography Open Database"}, "values": {"conductivity_W_per_m_K": 2.0, "conductivity_by_axis_W_per_m_K": {"a": 2.4, "b": 1.5, "c": 2.2}, "isotopically_pure_conductivity_W_per_m_K": 2.0, "conductivity_in_100_nm_grains_W_per_m_K": 1.8, "conductivity_by_axis_within_one_100_nm_grain_W_per_m_K": {"a": 2.1, "b": 1.4, "c": 1.9}, "frequency_below_which_heat_is_carried_in_100_nm_grains_cm-1": {"50%": 63, "90%": 307}, "percent_of_heat_by_the_lowest_three_branches_in_100_nm_grains": 48, "lattice_thermal_diffusivity_mm2_per_s": 0.86, "isochoric_heat_capacity_MJ_per_m3_K": 2.37, "heat_carriers": {"median_free_path_nm": 8.0, "median_speed_km_per_s": 2.3, "median_lifetime_ps": 3.6, "percent_of_heat_capacity_that_carries_half_the_heat": 1.2}, "frequency_below_which_heat_is_carried_cm-1": {"50%": 55, "90%": 282}, "percent_of_heat_by_frequency_cm-1": {"0 to 50": 43, "50 to 100": 26, "100 to 150": 8, "150 to 200": 5, "200 to 250": 5, "250 to 300": 4, "300 to 350": 2, "350 to 400": 2, "400 to 450": 1, "over 450": 4}, "percent_of_heat_by_branch": {"1": 17, "2": 27, "3": 11, "4": 4, "5": 5, "6": 1, "7 to 72": 34}, "modes_that_carry_the_most_heat": [{"branch": 3, "at": "q = (1/9, 0, 0)", "equivalent_wavevectors": 2, "frequency_cm-1": 36, "speed_km_per_s": 5.1, "lifetime_ps": 21, "percent_of_heat": 5.7}, {"branch": 2, "at": "q = (1/9, 0, 1/3)", "equivalent_wavevectors": 4, "frequency_cm-1": 38, "speed_km_per_s": 3.3, "lifetime_ps": 15, "percent_of_heat": 4.2}, {"branch": 2, "at": "q = (0, 0, 1/3)", "equivalent_wavevectors": 2, "frequency_cm-1": 27, "speed_km_per_s": 2.7, "lifetime_ps": 25, "percent_of_heat": 3.1}, {"branch": 2, "at": "q = (1/9, 1/9, 1/3)", "equivalent_wavevectors": 8, "frequency_cm-1": 43, "speed_km_per_s": 3.1, "lifetime_ps": 7.6, "percent_of_heat": 3.1}, {"branch": 2, "at": "q = (0, 1/9, 1/3)", "equivalent_wavevectors": 4, "frequency_cm-1": 36, "speed_km_per_s": 3.0, "lifetime_ps": 12, "percent_of_heat": 2.9}, {"branch": 1, "at": "q = (1/9, 1/9, 1/3)", "equivalent_wavevectors": 8, "frequency_cm-1": 37, "speed_km_per_s": 2.5, "lifetime_ps": 10, "percent_of_heat": 2.6}, {"branch": 2, "at": "q = (0, 1/9, 0)", "equivalent_wavevectors": 2, "frequency_cm-1": 22, "speed_km_per_s": 3.3, "lifetime_ps": 14, "percent_of_heat": 1.9}, {"branch": 1, "at": "q = (0, 1/9, 1/3)", "equivalent_wavevectors": 4, "frequency_cm-1": 34, "speed_km_per_s": 2.8, "lifetime_ps": 8.9, "percent_of_heat": 1.8}], "heat_capacity_weighted_anharmonic_linewidth_percent_of_frequency": 3.5, "cubic_forces_at_classical_thermal_displacements_percent_of_harmonic": 14, "four_phonon_percent_of_heat_carrying_phonons_scattering": 14, "tunnelling_percent_of_conductivity": 29}, "ground_state": {"method": "r²SCAN", "program": "dft", "energy_above_hull_meV_per_atom": 0, "magnetic_order": "none"}, "notes_on_the_results": {"notes": ["The conductivity would be 13% higher without four-phonon scattering, and 1% lower in the relaxation-time approximation.", "Our own correction for the longest sound waves, which phono3py's mesh samples poorly, gives 10% of the conductivity.", "Tunnelling isn't calculated again for the mean values without four-phonon scattering, with one isotope of each element and in grains, but is held at 0.59 W/(m K).", "By the fitted force constants, the lowest optical mode at Γ is 48 cm⁻¹, moving the atoms mostly along a, with 62% of its kinetic energy on Sb, 19% on Nb and 19% on O; and the lowest mode of the waves that double the cell, at q = (0, 0, 1/2), is 35 cm⁻¹, moving the atoms mostly along b, with 47% of its kinetic energy on Sb, 31% on Nb and 22% on O. Under 40 cm⁻¹ the fit can be off by tens of cm⁻¹, and can hide a weak instability.", "A separate calculation of its harmonic spectrum, by frozen waves, found no imaginary mode at its own wavevectors."]}, "run_times": {"this_property": ["Drawing of randomly displaced supercells: 2 s on 4 vCPUs (Intel Xeon).", "r²SCAN single point, 72 runs: from 9 s (72 atoms, 4 k-points) to 48 s (120 atoms, 2×2×2 k-mesh) on 16 vCPUs (AMD EPYC), summing to 19 min.", "r²SCAN single point, 2 runs (72 atoms, 3 k-points): 18 s each on 4 vCPUs (AMD EPYC).", "r²SCAN DFPT permittivity and Born charges with their ground state (24 atoms, 24 k-points, further k-points of its own for the field's response): 39 s on 16 vCPUs (AMD EPYC).", "phono3py and FourPhonon, phonon Boltzmann transport with three-phonon scattering and randomly sampled four-phonon processes, after a fit of force constants to given forces (24 atoms, 243 three-phonon q-points): 7.7 min on 16 vCPUs (AMD EPYC).", "Together these used 7.5 vCPU-hours."]}}